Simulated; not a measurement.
{"title": "Dissociative adsorption, on bare Cu(111): MoO₂Cl₂ dissociates at its bond to O", "sort": "dissociative adsorption", "process": "Steps of this sort occur in chemical vapour and atomic layer deposition. These molecules and this surface are one of many combinations that were calculated for comparison, and need not be a working process.", "equation": "MoO₂Cl₂ → MoOCl₂* + O*", "notation": "A star marks what is bound to the surface.", "surface": "bare Cu(111)", "molecules": ["MoO₂Cl₂, dichlorodioxomolybdenum"], "series": [{"series": "on several surfaces: MoO₂Cl₂ dissociates at its bond to O", "what_changes": "the surface", "here": "bare Cu(111)"}, {"series": "on bare Cu(111): MoO₂Cl₂ dissociates at its bond to L", "what_changes": "which ligand L reacts", "here": "O"}], "method": {"slab": "The slab was cut from the bulk crystal, with 4 atomic layers. The lowest 2 are held at the bulk's places. The cell has r²SCAN+rVV10's own lattice constants. For this record DFT relaxed all but the 32 held atoms of the slab's 64 (Cu₆₄), in a periodic cell of 10.07 by 10.07 Å at 120° (0.88 nm²) that is 22.5 Å high.", "dft": "Plane-wave PAW DFT in our DFT code, with a cutoff of 540 eV (around which the plane waves fade out), a 4×4 mesh of k-points shifted from Γ by 0.5 and 0.5 of a step, Gaussian smearing of 0.2 eV and a dipole correction. Each gas is one molecule in a box, at the same cutoff. Structures were converged on r²SCAN+rVV10's own forces, to 0.03 eV/Å unless a doubt says otherwise, by our optimiser, in which a learned potential only chooses the next point. Each energy is then a single point with a search for lower electronic states, magnetic ones included. The values in rev-vdW-DF2 and RPBE are such single points on r²SCAN+rVV10's structures, and not those methods' own minima or saddles. RPBE has no dispersion term, so can put a state that dispersion binds, as it does a large adsorbed molecule, far too high. The values on a finer k-mesh are single points on the same structures.", "search": "Paths were searched with the potential PET-MAD (PET-MAD-S 1.6, learned from r²SCAN without spin), with D3(BJ) added. From 6 choices of reacting atoms it relaxed 333 poses with the bonds half made, tried to climb from 55 of them to saddles, and drove the bonds from 30 other starts, and found 4 paths, repeats included. The choices were of these sorts: over one Cu atom; with the molecule's Mo brought to a Cu atom bonded to nine Cu, and its O to a Cu atom bonded to nine Cu; with only the ligand brought to a Cu atom bonded to nine Cu. A second learned potential made 189 further searches for saddles and relaxed 200 poses of the adsorbed gas. 5 of the lowest paths were then tried in DFT. A path, or another reaction altogether, may exist.", "zero_point_terms": "They are harmonic, from the vibrations of 6 atoms at and around the reacting bonds, with all the others held. Each is for r²SCAN+rVV10's own states, and needn't suit a method whose value is between others.", "warnings": "The optimiser's points go through the program's interface for dynamics, which can warn of a trajectory's energy whenever the search jumps to an unrelated structure. A real change of electronic state at a given structure shows against its single point, and is then listed as a doubt."}, "known_errors": ["This sort of step missed our check against measurements. Against 10 barriers from the gas to the dissociation of H₂, CH₄ and NH₃ on elemental metals, derived from experiments, r²SCAN+rVV10 was off by 0.34 eV on average (55% of their mean size), and too low in 9. Of 24 differences over 0.3 eV between those cases, r²SCAN+rVV10 had the right sign in 24, and was off by 0.26 eV (35%) on average. Most of the references are for a rigid face, where ours relaxes. That of H₂ on Ru is on the way in from the gas, where ours is a later saddle. No precursor was checked.", "In 97 random steps of this kind, searched with one potential, a second search with twice the tries found a path more than 0.1 eV lower, or one with no barrier, in 16, where barriers averaged 0.9 eV. Three slower ones hadn't ended, and neither search can find a mechanism that wasn't among its routes.", "On our structures, mostly of non-metals, VASP's single points repeated 133 of r²SCAN+rVV10's barriers to 0.008 eV on average (1% of their mean size), and 159 reaction energies to 0.012 eV (1%). A finer k-mesh moved such values by under 0.01 eV on average (under 1%), and by 0.17 eV at most.", "Energies are electronic ones, extrapolated to no smearing, with no zero-point, thermal or entropy terms and no spin–orbit coupling. They hold for this slab and coverage, and the slab's size wasn't varied for this case."], "doubts": ["Some of these results are doubtful; see the notes after them."], "reacting_bonds": {"where_the_product's_search_began": "with only the ligand brought to a Cu atom bonded to nine Cu", "bonds_to_break": ["Mo65–O67"], "pairs_that_the_search_drew_together": ["O67–Cu60"]}, "outcome": "No path for this step was found, so the barrier is unknown. One search ended thus: “The search hadn't ended after 323 DFT calculations.” The product is the lowest that a separate search with the potential found, relaxed by DFT.", "values": [{"quantity": "barrier", "definition": "No path was found.", "eV": null}, {"quantity": "adsorption energy", "definition": "The energy of the adsorbed complex less that of the reactants apart. It's negative where the gas binds, before it reacts. Only places near the reacting sites were searched.", "eV": {"r²SCAN+rVV10": -1.45, "rev-vdW-DF2": -0.87, "RPBE": 0.49, "r²SCAN+rVV10 on a finer k-mesh": -1.47}, "agreement": "The slab's 2 methods with dispersion agree on the sign, and span 0.58 eV, or 40% of r²SCAN+rVV10's value. RPBE, without dispersion, has the opposite sign to r²SCAN+rVV10.", "zero_point_term_to_add_eV": {"r²SCAN+rVV10": -0.01}}, {"quantity": "reaction energy", "definition": "The energy of the surface after the step less that of the reactants apart. It's negative where the step releases energy.", "eV": {"r²SCAN+rVV10": -0.48, "rev-vdW-DF2": 0.15, "RPBE": 1.64, "r²SCAN+rVV10 on a finer k-mesh": -0.45}, "agreement": "The slab's 2 methods with dispersion disagree on the sign, and span 0.63 eV, or 131% of r²SCAN+rVV10's value. RPBE, without dispersion, has the opposite sign to r²SCAN+rVV10.", "zero_point_term_to_add_eV": {"r²SCAN+rVV10": -0.01}}], "states": {"about": "All of these are r²SCAN+rVV10's, unless a key names another method. An atom's number is its place in the cell, and a bonded neighbour is any atom within about 1.3 times the sum of the covalent radii, which at a saddle can be a mere contact. Energies count from the surface before the step, with any arriving gas far away. Atoms' moments are Hirshfeld's. Where a molecule has no bound empty level, its LUMO is a state of its box. A d band's centre is taken from 10 eV below the Fermi level to 5 eV above. The dipole is the whole cell's, and is positive where its positive end is on top.", "in_order": [{"state": "the surface before the step", "is": "a minimum", "bonded_neighbours_Å": {"Cu60": "9 Cu at 2.50 to 2.52"}, "bader_charges_e": {"Cu60": -0.03}, "work_function_eV": 4.93, "d_band_centres_from_the_fermi_level_eV": {"Cu60": -2.64}, "dipole_e_Å": 0.0}, {"state": "the arriving gas", "is": "a molecule of MoO₂Cl₂", "lengths_Å": {"Mo65–O67": 1.68}, "bonded_neighbours_Å": {"Mo65": "O66 1.68, O67 1.68, Cl69 2.25, Cl68 2.25", "O67": "Mo65 1.68"}, "bader_charges_e": {"Mo65": 2.46, "O67": -0.75}, "homo_lumo_gap_eV": {"r²SCAN+rVV10": 4.18}}, {"state": "the adsorbed complex", "is": "a minimum off the path, the lowest that was found with the gas whole, which may lie at another site", "energy_eV": -1.45, "lengths_Å": {"Mo65–O67": 1.73, "Mo65–Cu56": 2.62, "O66–Cu60": 2.05}, "bonded_neighbours_Å": {"Cu56": "9 Cu at 2.45 to 2.56, Cl69 2.61, Mo65 2.62", "Cu60": "O66 2.05, 9 Cu at 2.50 to 2.61, Mo65 2.83", "Mo65": "O67 1.73, O66 1.73, Cl68 2.29, Cl69 2.61, Cu56 2.62, Cu60 2.83, Cu57 2.84", "O66": "Mo65 1.73, Cu60 2.05", "O67": "Mo65 1.73, Cu57 2.06"}, "bader_charges_e": {"Cu56": -0.07, "Cu60": 0.17, "Mo65": 2.08, "O66": -0.89, "O67": -0.89, "sum over the atoms from the gas": -0.77}, "work_function_eV": 5.47, "dipole_e_Å": -0.25, "other_bonds_since_the_reactants": "Cu51–Cl69, Cu52–Cl69, Cu56–Mo65, Cu56–Cl69, Cu57–Mo65, Cu57–O67, Cu60–Mo65 and Cu60–O66 formed"}, {"state": "the surface after the step", "is": "a minimum", "energy_eV": -0.48, "lengths_Å": {"Mo65–O67": 4.26, "O67–Cu60": 1.87}, "bonded_neighbours_Å": {"Cu60": "O67 1.87, 9 Cu at 2.45 to 2.67", "Mo65": "O66 1.66, Cl69 2.32, Cl68 2.32, Cu57 2.39, Cu58 3.00, Cu62 3.07, Cu61 3.12", "O67": "Cu64 1.86, Cu59 1.87, Cu60 1.87"}, "bader_charges_e": {"Cu60": 0.28, "Mo65": 1.67, "O67": -1.01, "sum over the atoms from the gas": -1.17}, "moments_muB": {"cell": 0.52, "Cu60": 0.0, "Mo65": 0.5, "O67": 0.0}, "work_function_eV": 5.1, "dipole_e_Å": -0.07, "other_bonds_since_the_reactants": "Cu57–Mo65, Cu58–Mo65, Cu58–Cl69, Cu59–O67, Cu61–Mo65, Cu61–Cl68, Cu62–Mo65 and Cu64–O67 formed"}]}, "structures": {"about": "Positions in Å of the reacting groups and the atoms that hold them, with the vacuum along +z. The slab is periodic in its plane, so two bonded atoms may be printed a cell apart. The minima and saddles are r²SCAN+rVV10's.", "the surface before the step": "Cu57 5.03 5.82 12.13; Cu58 3.77 8.00 12.14; Cu59 7.54 1.46 12.14; Cu60 6.28 3.64 12.14; Cu61 7.54 5.82 12.14; Cu62 6.28 8.00 12.14; Cu64 8.80 3.64 12.14", "the surface after the step": "Cu57 5.00 5.80 12.02; Cu58 3.79 7.95 12.29; Cu59 2.51 10.09 12.21; Cu60 6.20 3.67 12.23; Cu61 7.52 5.87 12.30; Cu62 6.31 8.02 12.06; Cu64 8.87 3.68 12.22; Mo65 5.21 6.30 14.35; O66 4.41 5.02 15.04; O67 7.55 2.90 13.28; Cl68 7.50 6.24 14.72; Cl69 4.06 8.28 14.72"}, "notes_on_the_results": {"doubts": ["One of the potential's lowest adsorbed complexes reacted as DFT relaxed it, by this step or another, so there may be a way with no barrier, or a deeper well before the saddle.", "The single point of the surface after the step has a force of 0.12 eV/Å, where the run that made its structure had 0.03. That run had no spin, and the single point has moments."]}, "run_times": ["search for the step's paths with the learned potential PET-MAD and D3(BJ), 2 runs (69 atoms): 6,561 to 6,584 s each on 16 vCPUs (AMD EPYC).", "first guesses at the step's saddles with the learned potential PET-MAD and D3(BJ), 2 runs (69 atoms): 288 to 528 s each on 16 vCPUs (AMD EPYC).", "searches for saddles and their ends with a learned potential, and not DFT, 6 runs (69 atoms): 19 to 314 s each on one shared H100.", "turning groups about their bonds, with no energies, 2 runs: 1 s each on 4 vCPUs (AMD EPYC, Intel Xeon).", "relaxations with a learned potential, and not DFT, 3 runs (69 atoms): 18 to 46 s each on one shared H100.", "checks of the proposed structures with the learned potential PET-MAD and D3(BJ), 3 runs (69 atoms): 21 to 125 s each on 8 vCPUs (AMD EPYC).", "r²SCAN+rVV10 relaxation in our DFT code, with the learned potential PET-MAD choosing the steps, 9 runs (64 to 69 atoms): 119 to 1,525 s each on 16 vCPUs (AMD EPYC).", "r²SCAN+rVV10 single point in our DFT code, with a search for lower electronic states, 9 runs (64 to 69 atoms): 710 to 2,726 s each on 16 vCPUs (AMD EPYC, Intel Xeon).", "r²SCAN+rVV10 relaxation of a molecule in our DFT code, with the learned potential PET-MAD choosing the steps (5 atoms): 17 s on 8 vCPUs (AMD EPYC).", "r²SCAN+rVV10 single point of a molecule in our DFT code, with a search for lower electronic states, 2 runs (5 atoms): 25 to 40 s each on 8 vCPUs (AMD EPYC, Intel Xeon).", "r²SCAN+rVV10 search for saddles and their ends in our DFT code, with the learned potential PET-MAD choosing the steps, 2 runs (69 atoms): 22,115 to 54,159 s each on 16 vCPUs (AMD EPYC, Intel Xeon).", "search for the lowest product with the learned potential PET-MAD and D3(BJ) (69 atoms): 609 s on 16 vCPUs (AMD EPYC).", "rev-vdW-DF2 single point of a molecule in our DFT code, with a search for lower electronic states (5 atoms): 18 s on 8 vCPUs (AMD EPYC).", "RPBE single point of a molecule in our DFT code, with a search for lower electronic states (5 atoms): 9 s on 8 vCPUs (AMD EPYC).", "rev-vdW-DF2 single point in our DFT code, with a search for lower electronic states, 3 runs (64 to 69 atoms): 359 to 665 s each on 16 vCPUs (AMD EPYC).", "RPBE single point in our DFT code, with a search for lower electronic states, 3 runs (64 to 69 atoms): 254 to 664 s each on 16 vCPUs (AMD EPYC).", "r²SCAN+rVV10 single point in our DFT code, with a search for lower electronic states, 3 runs (64 to 69 atoms): 383 to 1,201 s each on 32 vCPUs (AMD EPYC, Intel Xeon).", "rev-vdW-DF2 single point in our DFT code, with a search for lower electronic states (69 atoms): 406 s on 32 vCPUs (AMD EPYC).", "RPBE single point in our DFT code, with a search for lower electronic states (69 atoms): 254 s on 32 vCPUs (AMD EPYC).", "r²SCAN+rVV10 single point in our DFT code, with a search for lower electronic states (69 atoms): 1,027 s on 60 vCPUs (Intel Xeon).", "r²SCAN+rVV10 force constants by finite differences in our DFT code, 4 runs (64 to 69 atoms): 253 to 1,795 s each on 16 vCPUs (AMD EPYC, Intel Xeon).", "r²SCAN+rVV10 force constants by finite differences in our DFT code (5 atoms): 70 s on 8 vCPUs (AMD EPYC)."]}